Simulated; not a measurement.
{"formula": "Ca2LaVN4", "space_group": "Pmn2_1", "property": "Pockels effect", "method": {"name": "r²SCAN perturbation theory for χ⁽²⁾, the Raman tensors, the Born charges and the vibrations at Γ, in a clamped cell at 0 K and at low optical frequency", "program": "The DFT code, with our own scripts for combining those by Veithen, Gonze and Ghosez's formula", "known_error": "In our tests on ten bulk crystals with gaps over 1.5 eV in r²SCAN, a main entry was typically 16% from the measured one and 0.6 to 1.3 times it, but three or four times off against films of AlN and GaN, and other entries were rougher."}, "notes": ["r is in Voigt's notation, with x, y and z along a, b and c. Symmetry gives the entries that aren't listed, and all change sign in the inverted crystal.", "Each largest value is over all polarisations of the light and directions of the field. The field's sense, which isn't given, is the one that makes r positive, and its parts' signs follow that.", "A field E changes the refractive index n by −n³rE/2.", "The remaining notes are on the crystal's structure and ground state.", "The gap in r²SCAN is typically 20 to 30% too narrow, by our tests."], "structure": {"cell": {"a": 7.384, "b": 6.689, "c": 5.369}, "sites": [["Ca", "4b", 0.2435, 0.1618, 0], ["La", "2a", 0, 0.3708, 0.498], ["V", "2a", 0, 0.6851, 0.0347], ["N", "2a", 0, 0.4117, 0.979], ["N", "2a", 0, 0.6952, 0.3654], ["N", "4b", 0.2119, 0.8107, 0.9446]], "relaxed_in": "r²SCAN", "starting_structure": "a calculated one from the Alexandria database"}, "values": {"largest_r_pm_per_V": 6.37, "largest_n3r_pm_per_V": 88.6, "largest_n3r_over_the_permittivity_along_the_field_pm_per_V": 4.74, "of_the_largest_r": {"light_polarised": "along c", "field": "along c", "electrons_part_pm_per_V": 1.68, "ions_part_pm_per_V": 4.69, "clamped_permittivity_along_the_field": 18.7, "vibrations_that_give_most": [{"frequency_cm-1": 149, "part_pm_per_V": 2.37, "kinetic_energy": "53% on La, 19% on N, 15% on Ca and 13% on V"}, {"frequency_cm-1": 217, "part_pm_per_V": 1.54, "kinetic_energy": "67% on Ca, 17% on N and 14% on V"}, {"frequency_cm-1": 282, "part_pm_per_V": 0.62, "kinetic_energy": "62% on Ca, 16% on N, 12% on La and 11% on V"}]}, "r_pm_per_V": {"r33": -6.37, "r23": 2.06, "r13": 1.9, "r51": 1.28, "r42": 0.83}, "electrons_parts_pm_per_V": {"r33": -1.68, "r23": 0.81, "r13": 0.94, "r51": 1.01, "r42": 0.76}, "ions_parts_pm_per_V": {"r33": -4.69, "r23": 1.25, "r13": 0.96, "r51": 0.27, "r42": 0.07}, "refractive_indices_for_light_polarised": {"along a": 2.495, "along b": 2.33, "along c": 2.405}}, "ground_state": {"method": "r²SCAN", "program": "dft", "energy_above_hull_meV_per_atom": 54, "magnetic_order": "none"}, "notes_on_the_results": {"notes": ["The electrons' response keeps r²SCAN's own gap, which is about 2.1 eV on its k-mesh, though a mesh can miss the band edges. The cell is clamped, as above its acoustic resonances, so the part that a piezoelectric strain adds is left out.", "The product n³r is largest for about the same light and field as r.", "The ratio of n³r to the clamped permittivity along the field is largest for about the same light and field as r."]}, "run_times": {"this_property": ["r²SCAN DFPT Raman tensors and χ⁽²⁾ with their ground state (16 atoms, 60 k-points, further k-points of its own for the field's response): 2.2 min on 16 vCPUs (AMD EPYC).", "r²SCAN DFPT Γ-point phonons, permittivity and Born charges with their ground state (16 atoms, 72 k-points, further k-points of its own for the field's response): 36 s on 16 vCPUs (AMD EPYC).", "Together these used 45 vCPU-minutes."]}}